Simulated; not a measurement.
{"material": "Cmcm HfGe₂(010) on P-3m1 TiTe₂(0001)", "family": "joints between two conductors", "design": {"substrate": "TiTe2", "film": "HfGe2", "fit": 1}, "method": "One abrupt interface between two stoichiometric slabs in vacuum, at 0 K, with the film strained to the substrate. Indices are on the axes of each space group's standard setting. Each crystal was relaxed beforehand in r²SCAN+rVV10 in VASP. The learned potential PET-MAD ranked its faces and endings, and with D3 chose the arrangement, and but for magnetic metals and some other magnets set the film's thinning and inner displacements and each slab's far face, which DFT holds as they are. r²SCAN+rVV10 in our DFT code (PAW, 480 eV, dipole correction) relaxed up to 6 Å on each side of the interface, and the same atoms of each slab alone, for up to three pairs of endings. The values are those of the pair with the highest work of separation less the cost of its two cuts, which is the potential's less what the bare slabs gain in DFT.", "check_against_measurements": {"summary": "The works were compared with published values for 30 pairs. The 6 pairs of solid elements, whose values rest on estimated surface energies, were 0.27 J/m² off (root mean square), but the 24 of a metal on a carbide, nitride or boride, mostly measured as liquid drops and then raised by 28% (the median by which the solid metals' calculated surface energies exceed their liquids' measured surface tensions), were 1.3 J/m² too high on average, and their differences hardly beat predicting none (1.15 against 1.26 J/m²). The work functions of 41 faces, nearly all of elements, were 0.31 eV off, and 0.11 eV too low on average. Works between other compounds, and the distance, are unchecked. About a fifth of the library was added after this comparison: most of its magnets, ordered alloys and semimetals, every crystal of over 24 atoms, and those with Pr, Nd or a noble gas.", "properties": {"work of separation": {"bar": "missed, with an error in a change of 1.18 J/m², against a bar of 0.45 and 1.44 for predicting no change", "least_change_taken_as_resolved": "1.45 J/m²"}, "contact potential": {"bar": "missed, with an error in a change of 0.41 eV, against a bar of 0.30 and 0.82 for predicting no change", "least_change_taken_as_resolved": "0.45 eV"}}}, "warnings": ["Nothing tests how far the two crystals would react in time, or whether this interface could be grown. Other faces, endings or oxygen contents can give very different values."], "substrate": {"formula": "TiTe2", "space_group": "P-3m1", "lattice_lengths_A": [3.782, 3.782, 6.66], "face": "(0001)", "cells_in_the_ending": 1, "outer_planes_before_relaxing": "Te, Ti at 1.7 Å", "on_the_relaxed_bare_face": "each element's outermost atom lies at a depth of 0.0 Å for Te and 1.7 Å for Ti", "bare_work_function_eV": 4.99}, "film": {"formula": "HfGe2", "space_group": "Cmcm", "lattice_lengths_A": [3.78, 14.938, 3.733], "face": "(010)", "cells_in_the_ending": 1, "outer_planes_before_relaxing": "Hf, Ge at 0.7 Å, Ge at 2.5 Å", "on_the_relaxed_bare_face": "each element's outermost atom lies at a depth of 0.0 Å for Ge and 0.2 Å for Hf", "note": "The lattice lengths are the unstrained crystal's, and the bare levels the strained film's.", "bare_work_function_eV": 3.75}, "fit": "5 cells of HfGe₂(010) on 6 of TiTe₂(0001), with [001] along [11-20], in 74.3 Å² and 96 atoms; the film is strained by +4.0% and +1.3% in the plane and −2.0% along its normal", "values": {"work_of_separation_J_per_m2": 1.24, "shortest_distance_across_A": 2.74, "contact_potential_eV": -1.24}, "standard_errors": {}, "definitions": {"work_of_separation_J_per_m2": "The energy to part the interface into two relaxed slabs, with the film still strained.", "shortest_distance_across_A": "The shortest distance between an atom of the substrate and one of the film.", "contact_potential_eV": "The film's work function less the substrate's, on the bare faces that join."}, "search": ["the learned potential PET-MAD, with D3's dispersion, relaxed 32 placings of 2 pairs of endings, and has a work of separation of 1.17 J/m² for this one", "TiTe₂ ends, before relaxing and in one cell of its face, in Te, Ti at 1.7 Å", "HfGe₂ ends, before relaxing and in one cell of its face, in Hf, Ge at 0.7 Å, Ge at 2.5 Å"], "other_endings": ["in the same DFT with HfGe₂ ending in Ge₂, Hf at 2.2 Å, Ge at 2.9 Å, which ranks 0.77 J/m² behind: contact potential +0.18 eV and work of separation 0.45 J/m², with a bare work function of 5.17 eV for HfGe₂ and Ge–Te nearest across (its joined cell's furthest atom, of Ge, moved 0.15 Å)"], "bonding": "shortest distance across 2.74 Å (Ge–Te, the film's atom first); contacts within 1.17 times their covalent radii and 0.7 Å of both atoms' shortest: Ge–Te 1.3 per nm² at 2.74 Å, Hf–Te 9.4 per nm² at 2.82–3.07 Å", "structure": {"cell_A": [[3.782, 0.0, 0.0], [0.0, 19.654, 0.0], [0.0, 0.0, 38.4]], "symbols": "Te Ti Te Te Ti Te Te Ti Te Te Ti Te Te Ti Te Te Ti Te Te Ti Te Te Ti Te Te Ti Te Te Ti Te Te Ti Te Te Ti Te Ge Ge Hf Ge Ge Hf Ge Ge Hf Ge Ge Hf Ge Ge Hf Ge Ge Hf Ge Ge Hf Ge Ge Hf Ge Ge Hf Ge Ge Hf Ge Ge Hf Ge Ge Hf Ge Ge Hf Ge Ge Hf Ge Ge Hf Ge Ge Hf Ge Ge Hf Ge Ge Hf Ge Ge Hf Ge Ge Hf", "substrate_atoms": 36, "positions_from_the_learned_potential_A": [[1.88, 1.09, 6.72], [3.77, 19.64, 8.44], [3.77, 2.18, 10.14], [1.88, 0.97, 13.34], [3.77, 0.19, 15.18], [3.77, 2.5, 16.7], [3.78, 4.36, 6.72], [1.88, 3.26, 8.44], [1.88, 5.46, 10.14], [3.77, 4.32, 13.06], [1.88, 3.25, 14.76], [1.88, 5.48, 16.26], [1.88, 7.64, 6.72], [3.77, 6.54, 8.44], [3.77, 8.73, 10.14], [1.88, 7.76, 13.07], [3.77, 6.56, 14.62], [3.77, 8.48, 16.68], [3.78, 10.91, 6.72], [1.88, 9.81, 8.44], [1.88, 12.01, 10.14], [3.77, 10.97, 13.5], [1.88, 9.68, 15.03], [1.88, 11.72, 16.98], [1.88, 14.19, 6.72], [3.77, 13.09, 8.44], [3.77, 15.28, 10.14], [1.88, 14.19, 13.61], [3.77, 13.07, 15.27], [3.76, 15.33, 16.9], [3.78, 17.47, 6.72], [1.88, 16.36, 8.44], [1.88, 18.56, 10.14], [3.77, 17.52, 13.55], [1.87, 16.45, 15.2], [1.88, 18.71, 16.96], [3.76, 13.43, 31.63], [1.88, 11.47, 31.68], [1.87, 13.43, 29.38], [3.76, 11.46, 29.13], [1.87, 15.39, 27.2], [3.76, 13.43, 26.56], [3.76, 11.46, 24.43], [1.87, 13.43, 24.42], [1.87, 11.44, 22.31], [3.76, 13.39, 21.65], [1.87, 13.48, 19.77], [3.77, 15.4, 19.71], [3.76, 9.5, 31.63], [1.88, 7.54, 31.68], [1.87, 9.5, 29.38], [3.76, 7.53, 29.13], [1.87, 11.46, 27.2], [3.76, 9.5, 26.56], [3.76, 7.53, 24.43], [1.87, 9.5, 24.42], [1.87, 7.52, 22.31], [3.77, 9.51, 21.57], [1.87, 9.5, 19.74], [3.77, 11.52, 19.43], [3.76, 5.57, 31.63], [1.88, 3.61, 31.68], [1.87, 5.56, 29.38], [3.76, 3.6, 29.13], [1.87, 7.53, 27.2], [3.76, 5.57, 26.56], [3.76, 3.6, 24.43], [1.87, 5.57, 24.42], [1.87, 3.59, 22.3], [3.76, 5.56, 21.43], [1.88, 5.56, 18.98], [3.77, 7.5, 19.51], [3.76, 1.64, 31.63], [1.88, 19.33, 31.68], [1.87, 1.63, 29.38], [3.76, 19.32, 29.13], [1.87, 3.6, 27.2], [3.76, 1.64, 26.56], [3.76, 19.32, 24.43], [1.87, 1.64, 24.42], [1.87, 19.34, 22.3], [3.77, 1.61, 21.54], [1.88, 1.64, 19.69], [3.77, 3.63, 19.49], [3.76, 17.36, 31.63], [1.88, 15.4, 31.68], [1.87, 17.36, 29.38], [3.76, 15.39, 29.13], [1.87, 19.32, 27.2], [3.76, 17.36, 26.56], [3.76, 15.39, 24.43], [1.87, 17.36, 24.42], [1.87, 15.39, 22.36], [3.77, 17.4, 21.66], [1.87, 17.34, 19.8], [3.77, 19.28, 19.35]], "relaxed_positions_A": [[1.88, 1.09, 6.72], [3.77, 19.64, 8.44], [3.77, 2.18, 10.14], [1.88, 1.0, 13.37], [3.77, 0.24, 15.2], [3.77, 2.48, 16.77], [3.78, 4.36, 6.72], [1.88, 3.26, 8.44], [1.88, 5.46, 10.14], [3.77, 4.3, 13.08], [1.88, 3.29, 14.79], [1.88, 5.49, 16.3], [1.88, 7.64, 6.72], [3.77, 6.54, 8.44], [3.77, 8.73, 10.14], [1.88, 7.72, 13.09], [3.77, 6.54, 14.67], [3.77, 8.48, 16.71], [3.78, 10.91, 6.72], [1.88, 9.81, 8.44], [1.88, 12.01, 10.14], [3.77, 10.94, 13.52], [1.88, 9.63, 15.03], [1.88, 11.7, 17.01], [1.88, 14.19, 6.72], [3.77, 13.09, 8.44], [3.77, 15.28, 10.14], [1.88, 14.17, 13.66], [3.77, 13.01, 15.31], [3.77, 15.33, 16.88], [3.78, 17.47, 6.72], [1.88, 16.36, 8.44], [1.88, 18.56, 10.14], [3.77, 17.53, 13.56], [1.88, 16.46, 15.19], [1.88, 18.71, 16.96], [3.77, 13.45, 31.73], [1.88, 11.49, 31.78], [1.88, 13.44, 29.48], [3.77, 11.48, 29.22], [1.88, 15.41, 27.29], [3.77, 13.44, 26.65], [3.77, 11.48, 24.52], [1.88, 13.44, 24.51], [1.88, 11.48, 22.38], [3.77, 13.44, 21.73], [1.88, 13.5, 19.78], [3.77, 15.43, 19.7], [3.77, 9.52, 31.73], [1.88, 7.56, 31.78], [1.88, 9.51, 29.48], [3.77, 7.55, 29.22], [1.88, 11.48, 27.29], [3.77, 9.51, 26.65], [3.77, 7.55, 24.52], [1.88, 9.51, 24.51], [1.88, 7.57, 22.38], [3.77, 9.55, 21.69], [1.88, 9.5, 19.81], [3.77, 11.54, 19.42], [3.77, 5.59, 31.73], [1.88, 3.63, 31.78], [1.88, 5.58, 29.48], [3.77, 3.62, 29.22], [1.88, 7.55, 27.29], [3.77, 5.58, 26.65], [3.77, 3.62, 24.52], [1.88, 5.58, 24.51], [1.88, 3.58, 22.38], [3.77, 5.58, 21.53], [1.88, 5.58, 19.04], [3.77, 7.51, 19.56], [3.77, 1.66, 31.73], [1.88, 19.35, 31.78], [1.88, 1.65, 29.48], [3.77, 19.34, 29.22], [1.88, 3.62, 27.29], [3.77, 1.65, 26.65], [3.77, 19.34, 24.52], [1.88, 1.65, 24.51], [1.88, 19.33, 22.36], [3.77, 1.6, 21.66], [1.88, 1.67, 19.78], [3.77, 3.67, 19.55], [3.77, 17.38, 31.73], [1.88, 15.42, 31.78], [1.88, 17.37, 29.48], [3.77, 15.41, 29.22], [1.88, 19.34, 27.29], [3.77, 17.37, 26.65], [3.77, 15.41, 24.52], [1.88, 17.37, 24.51], [1.88, 15.41, 22.4], [3.77, 17.39, 21.72], [1.88, 17.36, 19.77], [3.77, 19.32, 19.3]], "largest_force_eV_per_A": 0.032}, "run_times": ["structure search with the learned potential PET-MAD and D3 (96 atoms): 200 s on 16 vCPUs (AMD EPYC).", "r²SCAN+rVV10 relaxation of a slab in our DFT code, 5 runs (36 to 96 atoms): 42 to 963 s each on 16 vCPUs (AMD EPYC, Intel Xeon).", "r²SCAN+rVV10 single point of a slab in our DFT code, 5 runs (36 to 96 atoms): 104 to 594 s each on 16 vCPUs (AMD EPYC, Intel Xeon)."]}